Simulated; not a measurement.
{"formula": "TlGeRuO6", "space_group": "P312", "property": "magnetic ordering temperature, exchange couplings and magnons", "method": {"name": "r²SCAN linear response, with a classical Monte Carlo", "program": "The DFT code and UppASD 6.0.2", "known_error": "On insulators it came within a fifth of the measured ordering temperature for 10 of 16 in our first test, but within a quarter for only 3 of 11 in a second, where it gave 0.5 to 5 times the measured one."}, "notes": ["These values belong to the calculated collinear order, which may well not be the real one, and another order would have others.", "The spins are turned slightly, with all the electrons free to relax, and the energy is mapped on E = −Σ J e·e over pairs of unit vectors, so a positive J favours parallel spins.", "The response is on a k-mesh of 108 points, with 192 empty bands and a smearing of 0.05 eV.", "The model leaves out anisotropy, which can hold a collinear order against a small gain.", "The Curie–Weiss temperature is much rougher than an ordering temperature, and can have the wrong sign where couplings compete.", "A coupling's neighbours are the number of such pairs that an atom of its first site has, on average.", "With the same couplings, quantum spins S would have mean-field and Curie–Weiss temperatures (S + 1)/S times as large as these classical ones.", "The values leave out spin–orbit coupling.", "The remaining notes are on the crystal's structure and ground state.", "The magnetic orders were compared without spin–orbit coupling, which is strong on Ru, and can change which is lowest.", "r²SCAN can choose the wrong magnetic order, or give one to a crystal that really has none."], "caution": "Some of these results are doubtful; see the notes after them.", "values": {"neel_temperature_K": null, "mean_field_temperature_K": null, "curie_weiss_temperature_K": -321, "model_keeps_the_order": false, "magnon_bandwidth_meV": null, "mean_spins_with_what_they_induce_μB": {"Ru": 2.82}, "chief_couplings": [{"pair": "Ru–Ru", "distance_Å": 4.71, "neighbours": 2, "spins": "opposed", "J_meV": -3.6}, {"pair": "Ru–Ru", "distance_Å": 5.07, "neighbours": 6, "spins": "67% opposed", "J_meV": -11.6}, {"pair": "Ru–Ru", "distance_Å": 6.92, "neighbours": 12, "spins": "33% opposed", "J_meV": -0.5}]}, "structure": {"cell": {"a": 5.07, "c": 4.707}, "sites": [["Tl", "1a", 0, 0, 0], ["Ge", "1d", "1/3", "2/3", 0.5], ["Ru", "1f", "2/3", "1/3", 0.5], ["O", "6l", 0.0073, 0.3713, 0.2794]], "relaxed_in": "r²SCAN", "starting_structure": "a calculated one from the Alexandria database"}, "ground_state": {"method": "r²SCAN", "program": "dft", "energy_above_hull_meV_per_atom": 7, "magnetic_order": "antiferromagnetic"}, "notes_on_the_results": {"notes": ["In this calculation it is an insulator. The moment on O (0.10 μB) counts as induced, and not as a spin.", "All of one atom's couplings add up to: Ru +30.0 meV. In such a sum each counts as positive where it favours this order. The model fades them out between 7 and 14 Å, and each sum is of the faded ones, though the chief couplings are given whole. Pairs that the crystal's symmetry relates have different couplings in this order, which no Heisenberg model on a rigid lattice would give. The couplings are therefore averaged, and then add up to: Ru +28.5 meV. In the model, parallel spins lie 56 meV per spin above this order, with the structure held.", "Cooled in UppASD, the model ends in a spiral or canted state, 5.2 meV per spin below this order. That gain is 26.7% of the cooled state's energy. In that state the Ru–Ru pairs at 5.07 Å that are parallel in this order have a mean cosine of −0.50, and the Ru–Ru pairs at 5.07 Å that are opposed in this order have a mean cosine of −0.50. That is for the averaged couplings. With those that were calculated, a small turn lowers this order's energy markedly, so a canted state or another order may lie lower.", "In a classical Monte Carlo (UppASD) the cooled state orders at 71 K, against 151 K in mean field. Since that state isn't the collinear order that was calculated, neither of its temperatures is given as a value. Couplings from small turns may not hold so far from the calculated order, so they suggest only that turning some spins would lower it.", "The remaining notes are on the crystal's structure and ground state.", "A non-collinear magnetic order, of which none was calculated, is likely to be lower.", "Without a U, the gap in r²SCAN of a compound with moments on an open d shell can be several times too narrow."]}, "run_times": {"this_property": ["r²SCAN single point (18 atoms, 81 k-points, spin-polarised, light settings): 8 s on 16 vCPUs (Intel Xeon).", "r²SCAN single point with exchange couplings (18 atoms, 108 k-points, spin-polarised): 6.5 min on 16 vCPUs (Intel Xeon).", "UppASD, classical Heisenberg Monte Carlo temperature scan with the model's ground state (2 spins and 106 couplings per cell, supercells of some thousands of spins): 32 s on 16 vCPUs (AMD EPYC).", "Together these used 1.9 vCPU-hours."]}}